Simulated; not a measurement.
{"formula": "Ni3TiSe2S2", "space_group": "Cmm2", "property": "band gap and magnetic moments under pressure", "method": {"name": "r²SCAN, from cells of slightly less and more volume with the shape and atoms relaxed, at 0 K", "program": "dft", "known_error": "In our tests of r²SCAN on nine mostly stiff crystals without moments, the gap's dE/d ln V was on average 1.0 eV from the measured one and its dE/dP 7 meV per GPa, though a soft crystal's error per GPa can be many times that, and those tests say nothing of a magnet's slopes."}, "notes": ["The remaining notes are on the crystal's structure and ground state.", "r²SCAN's large moments can open a gap in a chalcogenide or pnictide of Fe, Co or Ni that is really a metal, as FeSe is, though a real gap may also be over twice as wide.", "r²SCAN can choose the wrong magnetic order, or give one to a crystal that really has none."], "caution": "The crystal's structure or ground state is in some doubt; see the notes after the results.", "structure": {"cell": {"a": 7.458, "b": 7.827, "c": 5.375}, "sites": [["Ni", "2a", 0, 0, 0], ["Ni", "4c", 0.25, 0.25, 0.4588], ["Ti", "2a", 0, 0, 0.5014], ["Se", "4e", 0, 0.2556, 0.7465], ["S", "4d", 0.2444, 0, 0.247]], "relaxed_in": "r²SCAN", "starting_structure": "a calculated one from the Open Quantum Materials Database"}, "values": {"gap_slope_with_pressure_meV_per_GPa": null, "gap_slope_with_log_volume_eV": null, "least_direct_gap_slope_with_log_volume_eV": null, "log_moment_slope_with_log_volume": 1.36, "hydrostatic_bulk_modulus_GPa": 37.5}, "ground_state": {"method": "r²SCAN", "program": "dft", "energy_above_hull_meV_per_atom": 99, "band_gap_eV": 0.06, "magnetic_order": "antiferromagnetic"}, "notes_on_the_results": {"notes": ["With 1% less and more volume (steps of 0.01 in ln V), and the shape and atoms relaxed, in the same magnetic order, the pressure changes by +0.39 and −0.36 GPa, which is a bulk modulus of 37.5 GPa. Each 1% of volume changes a by 0.42%, b by 0.22% and c by 0.35%.", "The r²SCAN gap falls under 0.05 eV, which counts as none, when squeezed, so no slope is given. From the squeezed cell to the stretched one, the conduction bands begin 0.040, 0.056 and 0.073 eV above the top of the valence bands.", "The integral of the spin density's size, which is 0.40 μB per atom, changes by −1.41% when squeezed and by +1.31% when stretched, so d ln m/d ln V is 1.36.", "The remaining notes are on the crystal's structure and ground state.", "In its magnetic order, a distortion strains the crystal by up to 0.5% and shifts atoms by up to 0.03 Å, which is averaged out in the structure that is given."]}, "run_times": {"this_property": ["r²SCAN relaxation in a fixed cell, 7 runs (16 atoms, 280 k-points, spin-polarised): from 86 s (2 steps) to 3.9 min (4 steps) on 16 vCPUs, summing to 19 min.", "r²SCAN single point with band energies, 3 runs (16 atoms, 280 k-points, bands at 222 k-points, spin-polarised): 3.1 to 3.7 min each on 16 vCPUs, summing to 10 min.", "Together these used 7.8 vCPU-hours."]}}